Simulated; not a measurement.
{"formula": "Hf6FeIn2", "space_group": "P-62m", "property": "magnetic moments under pressure", "method": {"name": "r²SCAN, from cells of slightly less and more volume with the shape and atoms relaxed, at 0 K", "program": "dft", "known_error": "In our tests of r²SCAN on three strongly magnetic metals, the net moment's fall with pressure was within 12% of the measured one in two of them, but three times too small in YFe₂, and in 29 crystals whose d ln m/d ln V was 1 or more, another meta-GGA found no magnetic order in half, and typically differed by a factor of two in the rest."}, "notes": ["The values leave out spin–orbit coupling.", "The remaining notes are on the crystal's structure and ground state.", "r²SCAN puts the magnetic metals Cr, Fe and Co too low in energy beside many of their compounds, so one that has been made can seem unstable, most of all where that element is among its competing phases.", "r²SCAN can give a metal moments that are too large, or that the real one lacks, and can choose the wrong order."], "values": {"log_moment_slope_with_log_volume": 3.08, "hydrostatic_bulk_modulus_GPa": 113}, "structure": {"cell": {"a": 8.038, "c": 3.354}, "sites": [["Hf", "3f", 0.3794, 0, 0], ["Hf", "3g", 0.7569, 0, 0.5], ["Fe", "1a", 0, 0, 0], ["In", "2d", "1/3", "2/3", 0.5]], "relaxed_in": "r²SCAN", "starting_structure": "a calculated one from the Alexandria database"}, "ground_state": {"method": "r²SCAN", "program": "dft", "energy_above_hull_meV_per_atom": 16, "magnetic_order": "antiferromagnetic"}, "notes_on_the_results": {"notes": ["With 2% less and more volume (steps of 0.02 in ln V), and the shape and atoms relaxed, in the same magnetic order, the pressure changes by +2.34 and −2.16 GPa, which is a bulk modulus of 113 GPa. Each 1% of volume changes a by 0.31% and c by 0.38%.", "The integral of the spin density's size, which is 0.28 μB per atom, changes by −6.37% when squeezed and by +5.94% when stretched, so d ln m/d ln V is 3.08."]}, "run_times": {"this_property": ["r²SCAN relaxation in a fixed cell, 6 runs (18 atoms, 240 k-points, spin-polarised): from 2.0 min (4 steps) to 7.4 min (3 steps) on 16 vCPUs, summing to 21 min."]}}